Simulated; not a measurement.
{"formula": "RbAg2IrCl6", "space_group": "R-3", "property": "band gap", "method": {"name": "HSE06, without phonons or spin–orbit coupling, but for the values that name the coupling", "program": "dft", "known_error": "We have no test on such crystals, and in our tests on nine compounds of Pd, Pt or Ir without moments, none an oxide, fluoride or chloride, HSE06 missed the measured gap by 0.3 eV on average, either way."}, "notes": ["If this gap lies between the filled and the empty d levels of Ir, excitations within that shell can absorb light far below it.", "The change that spin–orbit coupling makes to the gap is from HSE06 made self-consistent with it.", "Coordinates of k are in the reciprocal axes of the conventional cell."], "values": {"band_gap_eV": 3.69, "gap_type": "direct", "valence_top_at": "zone-boundary point k = (0, 0.5, 1)", "conduction_bottom_at": "zone-boundary point k = (0, 0.5, 1)", "least_direct_gap_eV": 3.69, "band_gap_with_spin_orbit_eV": 3.61, "gap_type_with_spin_orbit": "indirect, but nearly direct", "least_direct_gap_with_spin_orbit_eV": 3.62}, "structure": {"cell": {"a": 6.661, "c": 21.609}, "sites": [["Rb", "3a", 0, 0, 0], ["Ag", "6c", 0, 0, 0.1753], ["Ir", "3b", 0, 0, 0.5], ["Cl", "18f", 0.0041, 0.2897, 0.563]], "relaxed_in": "r²SCAN+rVV10", "starting_structure": "a calculated one from the Alexandria database"}, "ground_state": {"method": "r²SCAN+rVV10", "program": "dft", "energy_above_hull_meV_per_atom": 37, "band_gap_eV": 2.46, "band_gap_with_spin_orbit_eV": 2.38, "magnetic_order": "none"}, "run_times": {"this_property": ["HSE06 single point with band energies, 2 runs (10 atoms): 12 s (16 k-points, bands at 1 k-point) and 31 s (50 k-points, bands at 2 k-points) on 16 vCPUs (Intel Xeon).", "HSE06+SOC single point with band energies (10 atoms, 16 k-points, bands at 1 k-point): 42 s on 16 vCPUs (AMD EPYC).", "Together these used 23 vCPU-minutes."]}}